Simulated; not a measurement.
{"formula": "Zr5IrCu4", "space_group": "P4/mmm", "property": "Mössbauer parameters", "of": {"nucleus": "193Ir"}, "method": {"name": "r²SCAN", "program": "dft", "known_error": "These runs use the DFT code's usual PAW data, as the ground state did."}, "notes": ["The hyperfine field rests on the calculated magnetic order, leaves out its orbital and dipolar parts, which can be as large, and isn't given as a value. It has hardly been tested at this nucleus, and may be several times off.", "Spin–orbit coupling is left out, which can move the gradients at and beside Ir. In our tests it moved some heavy elements' by next to nothing, and Bi's in Bi₂Se₃ by over half.", "The gradients are those of the magnetic state, whose order, uneven filling of the orbitals or slight distortion can give a site a gradient or an asymmetry that the structure's symmetry forbids.", "The remaining notes are on the crystal's structure and ground state.", "r²SCAN can give a metal moments that are too large, or that the real one lacks, and can choose the wrong order."], "caution": "The crystal's structure or ground state is in some doubt; see the notes after the results.", "structure": {"cell": {"a": 3.293, "c": 16.089}, "sites": [["Zr", "1a", 0, 0, 0], ["Zr", "2g", 0, 0, 0.2004], ["Zr", "2g", 0, 0, 0.3996], ["Ir", "1d", 0.5, 0.5, 0.5], ["Cu", "2h", 0.5, 0.5, 0.0993], ["Cu", "2h", 0.5, 0.5, 0.3002]], "relaxed_in": "r²SCAN", "starting_structure": "a calculated one from the Alexandria database"}, "values": {"sites": {"Ir": {"isomer_shift_mm_per_s": 1.86, "quadrupole_splitting_mm_per_s": -1.85, "Vzz_1e21_V_per_m2": -12.0, "asymmetry": 0, "Vzz_axis": "along c", "contact_hyperfine_field_T": null}}}, "ground_state": {"method": "r²SCAN", "program": "dft", "energy_above_hull_meV_per_atom": 80, "magnetic_order": "antiferromagnetic", "kind_of_order_is_decided_in_this_method": false}, "notes_on_the_results": {"notes": ["The parameters are for atoms at rest. Velocities are for the γ ray of 73 keV. The splitting has the sign of eQVzz, for the ground level's tabulated quadrupole moment Q of +751 mb (Stone, IAEA, INDC(NDS)-0833, 2021).", "At Ir the calculation gives a contact hyperfine field of zero.", "By Löwdin's projections in the DFT code, Ir's d orbitals hold 8.03 electrons, and dxy + dx²−y² − (dxz + dyz)/2 − dz² is +0.06, with z along the axis of Vzz. These counts move charge from anions to cations, so they compare only between sites with like neighbours, and to about 0.03 electron. A positive imbalance makes Vzz more positive, but uneven p orbitals, which aren't counted, often outweigh it.", "The isomer shift is against Ir metal, from the density at the nucleus by a straight line that is fitted to the measured shifts of 7 sites. So few sites make the known error itself unsure, and five of them are complex ions, which we calculated in salts of our own choice.", "The remaining notes are on the crystal's structure and ground state.", "The magnetic order is undecided, since the lowest states are too close to rank with confidence."]}, "run_times": {"this_property": ["r²SCAN single point with electric field gradients (20 atoms, 578 k-points, spin-polarised): 2.5 min on 16 vCPUs (Intel Xeon).", "r²SCAN single point with electric field gradients on a coarser k-mesh as a check (20 atoms, 242 k-points, spin-polarised): 8.0 min on 4 vCPUs (Intel Xeon).", "r²SCAN single point (20 atoms, 242 k-points, spin-polarised): 74 s on 16 vCPUs (Intel Xeon).", "Together these used 92 vCPU-minutes."]}}